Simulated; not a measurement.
{"formula": "KNpV2O8", "space_group": "C2/m", "property": "magnetic ground state among collinear orders", "method": {"name": "r²SCAN", "program": "dft", "known_error": "On compounds of Ce, Yb and the actinides in our tests, it told rightly whether a magnet has a net moment or is an antiferromagnet in 29 of 41, and gave moments to 30 of 43 that have no magnetic order."}, "notes": ["The moments are spins alone, and a site's is that within a sphere whose radius is about 0.4 of its atom's shortest bond.", "A label such as O1 counts that element's sites, in the structure's order.", "The values with spin–orbit coupling rest on a further run, with no atom moved and the spins started along c. All the others leave it out. A small change in an actinide's spin doesn't show that the coupling matters little.", "A partly filled 5f shell has several states in r²SCAN, and a calculation can end in one that is up to 0.1 eV per atom above the lowest, with another gap and another ranking of the magnetic orders.", "The moments on neptunium are the spins alone, without the orbital moment, which opposes the spin and is usually as large or larger. The real moments on neptunium, and their order, may be quite different, or they may vanish.", "r²SCAN puts the filled 5f levels of neptunium too high and the empty ones too low, so the real gap may be much wider than r²SCAN's, as it was by 1.5 to 2 eV in our tests of three dioxides.", "With spin–orbit coupling a gap in r²SCAN is usually too narrow, so it needn't be nearer the real one than the gap without."], "caution": "Some of these results are doubtful; see the notes after them.", "structure": {"cell": {"a": 9.151, "b": 5.865, "c": 7.885, "beta": 92.93}, "sites": [["K", "2a", 0, 0, 0], ["Np", "2c", 0, 0, 0.5], ["V", "4i", 0.3654, 0, 0.721], ["O", "4i", 0.2221, 0, 0.5631], ["O", "4i", 0.3025, 0, 0.9079], ["O", "8j", 0.0316, 0.253, 0.3058]], "relaxed_in": "r²SCAN", "starting_structure": "a calculated one from the Alexandria database"}, "values": {"magnetic_order": "ferromagnetic", "kind_of_order_is_decided_in_this_method": false, "net_moment_μB_per_formula_unit": 2.0, "magnetisation_T": 0.11, "site_moments_μB": {"Np": 1.77, "O1": -0.05}, "with_spin_orbit": {"sizes_of_spin_moments_μB": {"Np": 1.64}, "net_spin_moment_μB_per_formula_unit": 1.88}, "without_it_on_the_same_k_points": {"sizes_of_spin_moments_μB": {"Np": 1.77}, "net_spin_moment_μB_per_formula_unit": 2.0}, "list_of_orders": [{"order": "spins opposed in none of the Np–Np pairs at 5.43 Å and all at 7.88 Å", "energy_meV_per_magnetic_atom": -0.1}, {"order": "parallel spins", "energy_meV_per_magnetic_atom": 0}, {"order": "spins opposed in half of the Np–Np pairs at 5.43 Å and all at 7.88 Å", "energy_meV_per_magnetic_atom": 2.6}, {"order": "spins opposed in half of the Np–Np pairs at 5.43 Å and none at 7.88 Å", "energy_meV_per_magnetic_atom": 2.6}, {"order": "spins opposed in all of the Np–Np pairs at 5.43 Å and none at 7.88 Å", "energy_meV_per_magnetic_atom": 4.2}]}, "ground_state": {"method": "r²SCAN", "program": "dft", "energy_above_hull_meV_per_atom": 24}, "notes_on_the_results": {"notes": ["By their coarse meshes of k-points, the list's energies can be several meV off.", "The magnetic order is undecided, since the lowest states are too close to rank with confidence. One of them has opposed spins and no net moment, and the values are for another.", "This is the lowest state found from eight collinear starts. The list's distances and energies, per Np, are from rougher runs with fewer k-points, on the structure relaxed from parallel spins. With the full k-points, and relaxed only where that promised a gain, the best other state lies within 0.1 meV per Np of it. In the rougher runs, an opposed order at +3.4 meV per Np has a gap in r²SCAN that is 0.24 eV wider than parallel spins'. The list leaves out further states, from +3.4 up."]}}